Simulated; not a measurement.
{"formula": "PdAu2F6", "space_group": "P-1", "property": "Seebeck coefficient against doping and temperature", "of": {"carriers": "holes"}, "method": {"name": "Boltzmann equation at a constant relaxation time, on r²SCAN's bands with spin–orbit coupling and without rVV10", "program": "The DFT code and BoltzTraP2 26.3.1", "known_error": "In our tests on 18 doped crystals with gaps under 1 eV in r²SCAN, it missed 76 measured coefficients by 24 μV/K in the median, and nine in ten by under 100."}, "notes": ["BoltzTraP2 interpolated the bands from 440 k-points that symmetry leaves distinct, and misses further points near the edges by about 1 meV.", "The undoped values hang on the gap, and the coefficient above all on the assumption that electrons and holes have the same relaxation time. At 300 K they hold only for a perfect crystal, since a real one's defects can outnumber so few carriers.", "Each mass is that of one parabolic band with as many holes and the same conductivity or Seebeck coefficient. Those are of the holes alone, and count the undoped crystal's own among them.", "The values without an axis are for grains of all orientations side by side. In so low a symmetry the axes are the conductivity's principal ones, which are found anew at each doping and temperature.", "While one sign of carrier conducts, the coefficient depends on how the relaxation time changes with energy, and not on its length. The second set of values has scattering in proportion to the density of states, which in doped crystals missed measurements by more, nearly always falling short, and sometimes had the wrong sign.", "Doping only moves the Fermi level in the static crystal's bands, which is crude at 10²¹ per cm³. Phonon drag and polarons are left out, and whether the crystal can be so doped or so heated isn't calculated."], "caution": "Some of these results are doubtful; see the notes after them.", "structure": {"cell": {"a": 4.407, "b": 4.638, "c": 6.352, "alpha": 75.46, "beta": 91.36, "gamma": 90.79}, "sites": [["Pd", "1a", 0, 0, 0], ["Au", "2i", 0.4215, 0.5895, 0.6621], ["F", "2i", 0.0682, 0.3106, 0.7228], ["F", "2i", 0.2401, 0.139, 0.379], ["F", "2i", 0.3252, 0.7474, 0.9416]], "relaxed_in": "r²SCAN+rVV10", "starting_structure": "a calculated one from the Alexandria database"}, "values": {"net_doping_per_cm3": [1e+18, 1e+19, 1e+20, 1e+21], "seebeck_coefficient_microvolt_per_K": {"300 K": [726, 530, 335, 162], "600 K": [-393, -195, 366, 209], "900 K": [-320, -314, -199, 190]}, "seebeck_coefficient_with_scattering_by_density_of_states_microvolt_per_K": {"300 K": [630, 435, 241, 72], "600 K": [-473, -393, 254, 153], "900 K": [-356, -357, -334, 103]}, "seebeck_coefficient_by_axis_microvolt_per_K": {"best conducting": {"300 K": [734, 536, 341, 166], "600 K": [-492, -393, 392, 206], "900 K": [-366, -367, -322, 208]}, "second": {"300 K": [722, 528, 334, 163], "600 K": [-222, 127, 329, 215], "900 K": [-254, -239, -5, 166]}, "third": {"300 K": [698, 503, 309, 142], "600 K": [16, 52, 343, 208], "900 K": [11, 22, 41, 183]}}, "conductivity_over_relaxation_time_1e18_per_ohm_m_s": {"300 K": [0.0042, 0.042, 0.41, 3.4], "600 K": [0.12, 0.092, 0.24, 2.1], "900 K": [1.0, 0.99, 0.69, 1.6]}, "conductivity_over_relaxation_time_by_axis_1e18_per_ohm_m_s": {"best conducting": {"300 K": [0.007, 0.07, 0.69, 5.9], "600 K": [0.26, 0.17, 0.4, 3.6], "900 K": [2.2, 2.1, 1.3, 2.5]}, "second": {"300 K": [0.004, 0.04, 0.39, 3.2], "600 K": [0.085, 0.082, 0.24, 2.1], "900 K": [0.73, 0.7, 0.6, 1.6]}, "third": {"300 K": [0.0015, 0.015, 0.14, 1.0], "600 K": [0.026, 0.026, 0.078, 0.65], "900 K": [0.17, 0.17, 0.18, 0.5]}}, "undoped_seebeck_coefficient_microvolt_per_K": {"300 K": -595, "600 K": -409, "900 K": -320}, "undoped_seebeck_coefficient_with_scattering_by_density_of_states_microvolt_per_K": {"300 K": -725, "600 K": -477, "900 K": -356}, "undoped_seebeck_coefficient_by_axis_microvolt_per_K": {"best conducting": {"300 K": -822, "600 K": -496, "900 K": -366}, "second": {"300 K": -140, "600 K": -258, "900 K": -256}, "third": {"300 K": -46, "600 K": 3, "900 K": 10}}, "undoped_conductivity_over_relaxation_time_1e18_per_ohm_m_s": {"300 K": 0.00034, "600 K": 0.13, "900 K": 1.0}, "undoped_conductivity_over_relaxation_time_by_axis_1e18_per_ohm_m_s": {"best conducting": {"300 K": 0.00069, "600 K": 0.27, "900 K": 2.2}, "second": {"300 K": 0.00023, "600 K": 0.088, "900 K": 0.73}, "third": {"300 K": 9e-05, "600 K": 0.026, "900 K": 0.17}}, "undoped_carriers_of_each_sign_per_cm3": {"300 K": 1.6e+16, "600 K": 7.3e+18, "900 K": 6.8e+19}, "fermi_level_below_the_valence_band_top_eV": {"300 K": [-0.15, -0.09, -0.03, 0.04], "600 K": [-0.28, -0.25, -0.14, -0.02], "900 K": [-0.3, -0.29, -0.24, -0.08]}, "conductivity_mass_in_electron_masses": {"300 K": [6.8, 6.8, 6.9, 8.3], "600 K": [12, 12, 12, 13], "900 K": [17, 17, 18, 19]}, "seebeck_mass_in_electron_masses": {"300 K": [6.1, 6.2, 6.3, 6.9], "600 K": [5.5, 5.5, 5.5, 5.2], "900 K": [4.2, 4.2, 4.2, 3.9]}, "highest_power_factor_over_relaxation_time_1e10_W_per_m_K2_s": {"300 K": 8.9, "600 K": 9.3, "900 K": 5.7}, "doping_at_that_power_factor_per_cm3": {"300 K": 1e+21, "600 K": 1e+21, "900 K": 1e+21}, "seebeck_coefficient_at_that_power_factor_microvolt_per_K": {"300 K": 162, "600 K": 209, "900 K": 190}, "gap_of_these_bands_eV": 0.51}, "ground_state": {"method": "r²SCAN+rVV10", "program": "dft", "energy_above_hull_meV_per_atom": 50, "magnetic_order": "none"}, "notes_on_the_results": {"notes": ["The undoped crystal's own electrons and holes change the coefficient by 10 μV/K or more up to 10²⁰ per cm³ at 600 K and up to 10²¹ at 900 K, and the second set's often at heavier doping and lower temperature too. Those values, of which some even have their sign reversed, hang on the gap, and on giving electrons and holes the same relaxation time. r²SCAN usually makes a gap too narrow. HSE06 gives these bands a gap of 1.90 eV.", "The holes are so heavy that they may hop rather than move in bands, which the calculation assumes.", "The bands have a gap of 0.51 eV, against a gap of 0.50 eV without spin–orbit coupling.", "Within 0.3 eV of their top, the valence bands have maxima at Γ (one valley).", "The highest power factor is sought among the dopings of 10¹⁷ to 10²¹ per cm³ that give the coefficient the carriers' own sign, and leave the Fermi level within 0.5 eV of the gap. At 300, 600 and 900 K it is still rising at one of those limits.", "The remaining notes are on the crystal's structure and ground state.", "In r²SCAN+rVV10, a gap as narrow as this crystal's is often half the real one, or less."]}, "run_times": {"this_property": ["r²SCAN single point (9 atoms, 72 k-points): 10 s on 4 vCPUs (AMD EPYC).", "r²SCAN single point (9 atoms, 288 k-points): 10 s on 16 vCPUs (AMD EPYC).", "r²SCAN single point with band energies (9 atoms, 192 k-points, bands at 467 k-points): 11 s on 16 vCPUs (AMD EPYC).", "r²SCAN single point with band energies (9 atoms, 192 k-points, bands at 45 k-points): 17 s on 4 vCPUs (AMD EPYC).", "r²SCAN+SOC single point with band energies, 3 runs (9 atoms, 160 k-points): from 13 s (bands at 27 k-points) to 85 s (bands at 307 k-points) on 16 vCPUs, summing to 2.3 min.", "BoltzTraP2, band interpolation and Boltzmann transport (9 atoms, 8 bands, 440 irreducible k-points): 12 s on 4 vCPUs (AMD EPYC).", "BoltzTraP2, band interpolation and search for valleys (9 atoms, 8 bands, 440 irreducible k-points): 7 s on 4 vCPUs (AMD EPYC).", "Together these used 45 vCPU-minutes."]}}